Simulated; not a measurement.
{"formula": "Hf2N", "space_group": "R-3m", "property": "optical response and colour of a metal", "method": {"name": "r²SCAN", "program": "dft", "known_error": "In our tests on 21 metals, its reflectance near 633 nm missed the measured one by 4 percentage points in the median, but by 19 to 28 in copper, TiN and AuAl₂, and in an earlier test by 38 in VN."}, "notes": ["The spectrum is that of independent particles, without local fields or spin–orbit coupling. The free electrons' damping isn't calculated, but taken as 0.1 eV. The transitions between bands are smeared by 0.1 eV, and their lifetimes, which would smooth peaks and dips, are left out.", "A reflectance is a flat surface's at normal incidence, and the colour is that of its mirror reflection in daylight. They and ε are means over polarisations. The film is free-standing and has that mean ε, and the sunlight is AM1.5G. The sphere is far smaller than the wavelength, and a value for a range is a mean over photon energy.", "These are the figures of the magnetic order that is given, and can change much with that order. The plasma energy and colour can be far off if the moments are false.", "The lowest plasmon is taken as the first energy at which ε₁ rises through zero with an ε₂ under 2, or under 5 if that zero is sharp. The strongest peak of energy loss can lie far higher. Over 8 eV ε₁ often grazes zero, so the plasmon can be many eV wide, and another zero could have counted. Its energy hasn't been tested against measurement."], "caution": "The crystal's structure or ground state is in some doubt; see the notes after the results.", "structure": {"cell": {"a": 3.215, "c": 15.573}, "sites": [["Hf", "6c", 0, 0, 0.2532], ["N", "3a", 0, 0, 0]], "relaxed_in": "r²SCAN", "starting_structure": "a calculated one from the Alexandria database"}, "values": {"unscreened_plasma_energy_of_free_electrons_eV": 3.76, "least_unscreened_plasma_energy_over_polarisations_eV": 3.08, "polarisation_of_plasmon_and_onset": "across c", "lowest_plasmon_eV": 8.61, "interband_onset_eV": null, "reflectance_percent": {"450 nm": 43, "550 nm": 49, "633 nm": 54, "650 nm": 54}, "permittivity_at_633_nm": {"ε1": -0.63, "ε2": 20}, "interband_ε2": {"0.5 eV": 74, "0.75 eV": 26, "1 eV": 20, "1.25 eV": 18, "1.5 eV": 19, "2 eV": 19, "3 eV": 10, "5 eV": 5.2}, "plasmonic_quality_−ε1/ε2_at_633_nm": 0.03, "colour_CIELAB": {"L*": 76, "a*": 2, "b*": 7, "C*": 7}, "sunlight_absorbed_by_an_opaque_piece_percent": 47, "daylight_through_a_10_nm_film_percent": 29, "width_of_hyperbolic_range_eV": 0.0, "absorption_of_a_small_sphere_in_water_um2_per_um3": {"400 to 700 nm": 18, "700 to 1350 nm": 6.5}, "mean_interband_ε2_from_800_to_2500_nm": 27}, "ground_state": {"method": "r²SCAN", "program": "dft", "energy_above_hull_meV_per_atom": 99, "magnetic_order": "antiferromagnetic"}, "notes_on_the_results": {"notes": ["The free electrons' plasma energy is 3.76 eV (4.1 across c and 3.1 along c). The plasmon is given for light polarised across c, where the crystal conducts best. That polarisation's ε₁ first rises through zero at 0.99 eV, but with an ε₂ of 17 that is too damped to count as a plasmon. The lowest zero that is sharp, or has little loss, is the plasmon at 8.61 eV.", "Up to 8 eV, the mean ε₂ of the transitions between bands has a local peak of 7.6 at 7.5 eV. For light polarised across c, the ε₂ of the transitions between bands is already over 1 at 0.3 eV, the lowest energy that is looked at, so no onset is given. A clear window, in which it stays under 1 just above the plasmon, is looked for only where the plasmon lies under 5 eV.", "At 633 nm, by axis, ε is −1.6 + 20i across c and 1.3 + 19i along c. Depending on the polarisation, it reflects 56% across c and 52% along c, a contrast of 4 points.", "Between 0.5 and 5 eV, a small sphere of it in water absorbs with its most prominent peak at 4.80 eV, where its cross-section for each volume is 60 μm² per μm³ and ε is −0.09 + 5.1i for the polarisation that absorbs most. The sphere's plasmon needs ε₁ near −3.5 and a small ε₂.", "From 2.37 eV to 3.85 eV, ε₁ is negative for one polarisation and positive for another, and that is the widest of several such stretches. But to count as hyperbolic it has to be larger in size than ε₂ in both, and no such range is 0.05 eV wide. Within that stretch it comes nearest at 3.28 eV, where ε is 3.2 + 11i across c and −2.0 + 10i along c.", "The remaining notes are on the crystal's structure and ground state.", "Another structure of this formula, one from OQMD in space group Pnnm, lies 93 meV per atom below the crystal.", "Only some starts reach its moments, and DFT often gives such a metal moments that the real one lacks, so this one's may not be real."]}, "run_times": {"this_property": ["r²SCAN single point with independent-particle optics (6 atoms, 2,646 k-points, 107 bands, k·p interpolation between the k-points, spin-polarised): 84 s on 16 vCPUs (Intel Xeon)."]}}